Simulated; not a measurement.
{"material": "amorphous SiO₂/largely crystalline HfO₂ with an oxide layer of 50% Sm and 50% Ti", "family": "dipole layers between amorphous silica and largely crystalline hafnia", "design": {"dopant": "Ti", "codopant": "Sm", "share": 50}, "added_cations_1e14_per_cm2": {"Sm": 3.63, "Ti": 3.63}, "method": "Learned potentials made this structure. NEP89 quenched the two films, and PET-MAD relaxed them, and then, with every mass set to 25 u, melted the middle of the stack at 5000 K, held it at 3200 K for 4.5 ps, cooled it to 1400 K in 9 ps and then to 100 K, and relaxed it. r²SCAN in our DFT code at 500 eV (PAW, Γ point, dipole correction) then relaxed it for up to 12 steps, towards 0.12 eV/Å. Atoms tagged 0 stayed where the potentials put them, and those tagged 2 moved as one body. The undoped stacks' and crystalline oxides' values were calculated beforehand in our DFT code, with the same PAW files. A threshold shift is the vacuum step of a blank, which is the same stack with a layer of HfO₂, less this stack's. The learned potential is poor for open 4f shells, so it melted Y in place of Sm, and only the DFT relaxation tells the two apart. There Sm is trivalent, with its 4f electrons held in the core, so their levels are left out of the gap.", "check_against_measurements": "This method missed its check: for six elements, differences between mean shifts were 0.32 V off, where 0.25 was allowed and predicting no change gives 0.44. That supports a large change's direction, and not its size. The other quantities are unchecked. No measured shift was compared for Sm. Measured with Ti alone, in other stacks: about +0.25 V for 1 nm of its oxide (Maeng et al., Applied Physics Letters 96, 082905, 2010).", "limits": "There is no silicon channel, gate metal or fixed charge, and the layer was put at the interface by hand. The potentials have no explicit long-range electrostatics. PET-MAD's energies favour large dipoles more than r²SCAN's do, so it probably exaggerates differences between layers. The slab's free faces can set its gap. The melt's height is fixed by an assumed volume for each oxide, which the added thickness mostly repeats.", "note": "This is one small glass. Its step scatters from glass to glass by 0.6 to 1.2 V, depending on the layer, so only the mean of many is a prediction. A state's shares are as our DFT code divides it among the atoms, and another division would give other shares.", "caution": "Some of these results are doubtful; see the notes after them.", "zero_of_the_shifts": "The blank only adds HfO₂ to HfO₂, which should shift nothing, yet its vacuum step lies 0.26 ± 0.05 V from that of the stack with no layer, for an unknown cause. So the zero of these shifts is unsure by about that much, and those from the blank were mostly more negative than the measured ones. This layer's mean shift is negative from the blank and positive from the stack with no layer, so the calculation doesn't show which way it moves a threshold.", "threshold_shift_of_all_cells_V": {"mean": -0.202, "standard_error": 0.065, "cells": 126, "mean_from_the_stack_with_no_layer": 0.062}, "r2SCAN": {"vacuum_step_hafnia_less_silica_eV": -1.679, "slab_gap_eV": 3.491, "highest_filled_state_shares": {"Si": 0.02, "O": 0.95, "Hf": 0.0, "Sm": 0.02, "Ti": 0.0}, "lowest_empty_state_shares": {"Si": 0.0, "O": 0.21, "Hf": 0.01, "Sm": 0.0, "Ti": 0.77}, "threshold_shift_V": -0.105, "largest_force_left_eV_per_angstrom": 0.247, "dopants": {"Sm": {"effective_coordination_number": 4.9, "oxygen_bond_angstrom": 2.316, "share_of_its_oxygens_on_Si": 0.25, "share_of_its_oxygens_on_Hf": 0.56}, "Ti": {"effective_coordination_number": 4.12, "oxygen_bond_angstrom": 1.859, "share_of_its_oxygens_on_Si": 0.4, "share_of_its_oxygens_on_Hf": 0.4}}, "Si_O_Si_bridges": 42, "oxygens_on_one_Si": 12, "O_O_bonds": 0}, "structure_from_the_learned_potentials": {"cell_angstrom": [10.5, 10.5, 29.0], "elements": "Si Si Si O O Si O Si O O O O O Si O Si O Si O O O Si O O Si O O O O O Si Si Si O Si Si O Si O O O O Si O Si O O O O O Si Si O O O Si Si O O O Si O O Si O O O O O O O O O O Hf O Hf Hf Hf O O Hf O O O O O O Hf Hf O Hf Hf O O Hf Hf O O Hf Hf Hf O O O Hf O Hf O Hf Hf O O O O O Hf O O Hf O O O O O O O O O O Hf O O O O O Hf O O Hf O O O Hf O O O O O Sm Ti O Sm Ti Sm Ti Ti O O Sm O O O O O O", "tags": "0111111110000101010111011111001000110011111001111100000000010000100101112111222211211221122121221212212121112212111211221111212112112221212222211111111111111111111111", "positions_angstrom": [[6.223, 4.49, 6.512], [5.891, 4.258, 9.592], [8.361, 2.688, 10.514], [5.983, 0.858, 12.877], [2.362, 4.802, 11.59], [1.362, 5.644, 10.651], [1.079, 4.933, 9.22], [10.084, 7.606, 16.804], [1.045, 7.622, 16.151], [4.187, 0.811, 5.862], [7.568, 8.087, 5.964], [6.368, 3.982, 8.04], [7.666, 4.291, 5.764], [5.41, 7.481, 12.391], [9.73, 7.758, 7.445], [5.51, 10.417, 11.629], [4.166, 2.169, 8.056], [9.65, 2.19, 13.224], [9.373, 4.705, 7.699], [8.548, 2.281, 12.055], [2.236, 10.285, 13.813], [1.007, 10.326, 12.836], [4.89, 8.663, 6.317], [6.198, 0.846, 18.345], [9.304, 6.877, 11.221], [5.778, 5.838, 9.555], [8.329, 6.518, 9.967], [6.862, 10.115, 10.754], [3.679, 10.112, 8.155], [10.27, 10.38, 7.172], [7.424, 0.068, 9.308], [9.988, 9.17, 8.186], [6.169, 7.696, 6.772], [6.127, 0.39, 8.337], [6.796, 7.034, 9.743], [3.985, 4.814, 11.81], [9.416, 6.224, 5.415], [9.2, 7.764, 5.91], [9.71, 3.409, 10.047], [4.456, 4.25, 13.24], [4.878, 9.064, 12.333], [10.428, 5.74, 11.414], [1.074, 8.575, 10.363], [8.571, 9.499, 8.863], [10.389, 3.931, 8.711], [6.513, 7.624, 11.203], [8.205, 1.464, 9.496], [7.09, 3.654, 10.482], [1.901, 7.183, 10.445], [10.035, 8.251, 10.783], [9.216, 4.729, 6.069], [3.746, 9.859, 6.535], [6.428, 7.874, 8.396], [5.076, 3.48, 5.907], [2.205, 9.547, 5.995], [0.645, 10.102, 5.839], [0.906, 2.618, 6.17], [0.977, 9.071, 8.806], [0.717, 1.18, 5.367], [4.568, 3.951, 10.509], [3.995, 2.358, 6.436], [5.842, 6.102, 6.474], [2.51, 2.918, 6.044], [4.596, 0.791, 8.818], [4.561, 0.677, 10.467], [0.59, 2.769, 7.79], [10.373, 3.712, 5.493], [1.484, 9.761, 11.373], [10.183, 8.895, 5.144], [8.676, 7.113, 12.702], [0.439, 1.368, 12.711], [4.317, 6.424, 11.834], [9.729, 4.684, 22.034], [6.202, 3.615, 18.158], [7.845, 4.77, 18.347], [2.688, 8.92, 18.102], [0.98, 0.549, 22.327], [6.229, 8.458, 23.424], [2.725, 3.211, 23.426], [6.229, 9.931, 22.035], [4.472, 3.376, 19.956], [9.682, 2.294, 19.76], [6.228, 1.959, 21.841], [9.759, 8.798, 17.954], [6.292, 8.796, 18.009], [4.477, 1.914, 23.799], [0.979, 1.919, 23.799], [4.443, 0.846, 20.188], [6.187, 2.255, 19.766], [9.729, 3.213, 23.426], [2.73, 9.934, 22.04], [9.705, 7.484, 19.768], [6.226, 3.21, 23.426], [6.442, 2.385, 15.064], [0.979, 7.167, 23.8], [9.732, 8.462, 23.428], [4.484, 10.137, 18.392], [2.729, 1.962, 21.841], [4.506, 8.609, 19.826], [4.479, 0.547, 22.326], [4.476, 5.796, 22.32], [7.85, 10.157, 18.456], [6.232, 7.208, 21.837], [0.941, 6.064, 20.109], [7.975, 1.915, 23.797], [1.038, 10.141, 18.536], [4.462, 6.09, 20.102], [2.749, 2.251, 19.734], [7.98, 7.164, 23.793], [0.978, 5.801, 22.323], [6.236, 7.47, 19.668], [0.975, 4.361, 23.853], [8.002, 0.836, 20.184], [2.71, 3.677, 18.196], [0.703, 10.323, 16.44], [4.477, 4.356, 23.847], [1.01, 4.772, 18.486], [9.698, 3.806, 18.232], [9.735, 1.964, 21.843], [2.73, 8.46, 23.426], [9.669, 0.875, 18.231], [6.239, 6.161, 18.142], [9.821, 6.395, 17.944], [8.006, 8.623, 19.882], [7.977, 4.357, 23.849], [8.935, 7.659, 15.652], [9.731, 9.934, 22.039], [8.061, 6.066, 20.067], [0.958, 3.335, 19.968], [6.228, 4.681, 22.034], [2.754, 7.496, 19.661], [0.944, 0.834, 20.181], [4.48, 7.162, 23.793], [2.728, 7.211, 21.839], [9.74, 7.213, 21.84], [2.724, 0.878, 18.245], [7.978, 5.796, 22.322], [0.95, 8.598, 19.913], [2.726, 4.684, 22.038], [7.979, 0.546, 22.326], [4.481, 9.604, 23.851], [7.977, 9.606, 23.852], [0.981, 9.61, 23.856], [4.498, 4.791, 18.396], [7.246, 9.333, 14.218], [4.512, 4.925, 16.306], [4.641, 10.03, 16.335], [0.776, 4.901, 16.304], [8.09, 4.674, 16.207], [2.615, 9.416, 15.668], [6.982, 0.884, 14.441], [2.715, 6.178, 18.087], [5.84, 8.283, 15.738], [9.776, 4.042, 15.742], [2.667, 5.972, 15.803], [8.79, 8.421, 13.939], [9.691, 0.762, 16.192], [3.809, 7.654, 15.347], [10.323, 2.397, 16.174], [5.93, 4.509, 14.771], [5.979, 6.906, 13.823], [10.235, 9.416, 13.468], [7.964, 0.081, 16.406], [9.853, 3.643, 13.923], [8.89, 1.209, 14.326], [7.941, 3.368, 19.931]]}, "structure_after_r2SCAN": {"cell_angstrom": [10.5, 10.5, 29.0], "elements": "Si Si Si O O Si O Si O O O O O Si O Si O Si O O O Si O O Si O O O O O Si Si Si O Si Si O Si O O O O Si O Si O O O O O Si Si O O O Si Si O O O Si O O Si O O O O O O O O O O Hf O Hf Hf Hf O O Hf O O O O O O Hf Hf O Hf Hf O O Hf Hf O O Hf Hf Hf O O O Hf O Hf O Hf Hf O O O O O Hf O O Hf O O O O O O O O O O Hf O O O O O Hf O O Hf O O O Hf O O O O O Sm Ti O Sm Ti Sm Ti Ti O O Sm O O O O O O", "tags": "0111111110000101010111011111001000110011111001111100000000010000100101112111222211211221122121221212212121112212111211221111212112112221212222211111111111111111111111", "positions_angstrom": [[6.223, 4.49, 6.512], [5.871, 4.278, 9.568], [8.315, 2.691, 10.398], [5.86, 0.833, 12.97], [2.349, 4.845, 11.58], [1.367, 5.66, 10.601], [1.099, 4.928, 9.186], [10.48, 7.739, 16.357], [1.388, 7.723, 15.627], [4.187, 0.811, 5.862], [7.568, 8.087, 5.964], [6.368, 3.982, 8.04], [7.666, 4.291, 5.764], [5.472, 7.508, 12.264], [9.73, 7.758, 7.445], [5.516, 10.467, 11.643], [4.166, 2.169, 8.056], [9.528, 2.182, 13.018], [9.373, 4.705, 7.699], [8.376, 2.18, 11.903], [2.453, 10.811, 13.436], [1.131, 10.59, 12.616], [4.89, 8.663, 6.317], [6.605, 1.086, 17.919], [9.338, 6.88, 11.173], [5.802, 5.855, 9.573], [8.372, 6.504, 9.918], [6.907, 10.259, 10.788], [3.679, 10.112, 8.155], [10.27, 10.38, 7.172], [7.434, 0.098, 9.292], [9.988, 9.17, 8.186], [6.169, 7.696, 6.772], [6.127, 0.39, 8.337], [6.848, 7.033, 9.696], [3.966, 4.875, 11.755], [9.416, 6.224, 5.415], [9.2, 7.764, 5.91], [9.684, 3.442, 10.044], [4.36, 4.405, 13.246], [4.892, 9.06, 12.271], [10.451, 5.741, 11.371], [1.108, 8.592, 10.34], [8.571, 9.499, 8.863], [10.389, 3.931, 8.711], [6.566, 7.725, 11.094], [8.202, 1.52, 9.319], [7.055, 3.677, 10.465], [1.918, 7.191, 10.417], [10.073, 8.272, 10.795], [9.216, 4.729, 6.069], [3.746, 9.859, 6.535], [6.428, 7.874, 8.396], [5.076, 3.48, 5.907], [2.205, 9.547, 5.995], [0.645, 10.102, 5.839], [0.906, 2.618, 6.17], [0.977, 9.071, 8.806], [0.717, 1.18, 5.367], [4.54, 3.984, 10.485], [3.995, 2.358, 6.436], [5.842, 6.102, 6.474], [2.51, 2.918, 6.044], [4.596, 0.791, 8.818], [4.564, 0.697, 10.463], [0.59, 2.769, 7.79], [10.373, 3.712, 5.493], [1.567, 9.828, 11.239], [10.183, 8.895, 5.144], [8.737, 7.122, 12.645], [0.371, 1.524, 12.389], [4.309, 6.486, 11.751], [10.121, 4.914, 21.559], [6.582, 3.894, 17.752], [8.249, 5.002, 17.909], [3.159, 9.125, 17.62], [1.372, 0.78, 21.852], [6.621, 8.688, 22.949], [3.117, 3.441, 22.952], [6.621, 10.162, 21.56], [4.827, 3.585, 19.491], [10.086, 2.489, 19.26], [6.621, 2.189, 21.367], [10.201, 8.93, 17.526], [6.62, 9.055, 17.721], [4.869, 2.145, 23.324], [1.371, 2.15, 23.324], [4.824, 1.052, 19.717], [6.585, 2.513, 19.303], [10.121, 3.443, 22.952], [3.122, 10.164, 21.566], [10.139, 7.666, 19.302], [6.618, 3.44, 22.951], [6.58, 2.354, 15.077], [1.371, 7.398, 23.325], [10.124, 8.692, 22.953], [4.914, 10.344, 18.018], [3.121, 2.192, 21.366], [4.867, 8.832, 19.45], [4.871, 0.778, 21.851], [4.869, 6.026, 21.845], [8.245, 10.34, 18.111], [6.624, 7.438, 21.362], [1.322, 6.264, 19.638], [8.367, 2.145, 23.323], [1.454, 10.327, 18.046], [4.89, 6.31, 19.627], [3.125, 2.456, 19.224], [8.372, 7.395, 23.318], [1.37, 6.031, 21.849], [6.631, 7.682, 19.252], [1.367, 4.592, 23.378], [8.398, 1.087, 19.754], [3.122, 3.856, 17.662], [1.092, 10.463, 16.012], [4.87, 4.586, 23.373], [1.423, 4.985, 17.947], [10.075, 3.949, 17.674], [10.127, 2.194, 21.368], [3.122, 8.69, 22.951], [10.05, 1.018, 17.794], [6.674, 6.47, 17.627], [10.235, 6.523, 17.506], [8.435, 8.812, 19.479], [8.369, 4.587, 23.374], [9.184, 7.769, 15.369], [10.123, 10.164, 21.565], [8.44, 6.28, 19.615], [1.35, 3.558, 19.431], [6.62, 4.912, 21.559], [3.145, 7.698, 19.179], [1.363, 1.06, 19.686], [4.872, 7.393, 23.318], [3.12, 7.441, 21.365], [10.132, 7.444, 21.366], [3.155, 1.074, 17.725], [8.37, 6.026, 21.847], [1.376, 8.81, 19.444], [3.118, 4.914, 21.563], [8.371, 0.776, 21.852], [4.873, 9.835, 23.376], [8.37, 9.836, 23.377], [1.373, 9.84, 23.382], [4.843, 5.022, 17.938], [7.413, 9.272, 13.974], [5.015, 5.249, 15.895], [5.356, 10.252, 15.759], [1.142, 4.976, 15.791], [8.398, 4.858, 15.821], [3.103, 9.705, 15.153], [6.759, 0.7, 14.633], [3.094, 6.353, 17.646], [6.246, 7.965, 15.569], [10.071, 4.123, 15.398], [3.093, 5.931, 14.948], [9.014, 8.576, 13.697], [9.984, 0.776, 15.716], [4.139, 7.806, 14.954], [10.605, 2.428, 15.652], [6.392, 4.45, 14.375], [6.162, 6.78, 13.548], [10.512, 9.622, 13.401], [8.297, 0.033, 16.112], [9.682, 3.697, 13.615], [8.883, 1.183, 14.127], [8.365, 3.59, 19.461]]}, "notes_on_the_results": {"known_limit": "Where our DFT code holds a lanthanide's 4f shell in the core, it uses pslibrary's PAW files with an added f projector. That projector was set by agreement with VASP, so a repeat in VASP isn't wholly independent. "}, "run_times": ["melt and quench of 2 cells with the learned potential PET-MAD, 64 runs (166 atoms): 2,433 to 7,972 s each on 4 vCPUs (AMD EPYC, Intel Xeon).", "r²SCAN relaxation in our DFT code, 128 runs (166 atoms): 126 to 1,040 s each on 16 vCPUs (AMD EPYC, Intel Xeon).", "HSE06 single point in our DFT code, 4 runs (166 atoms): 474 to 921 s each on 16 vCPUs (AMD EPYC)."]}